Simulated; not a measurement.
{"formula": "BaMn2Sb2", "space_group": "I4/mmm", "property": "relaxed structure and ground state", "method": {"name": "PBE+D3", "program": "dft", "in_general": "The crystal is relaxed with density functional theory in a plane-wave PAW code, using PBE+D3, with spin. That is PBE, a GGA functional, with the D3(BJ) correction for dispersion forces. DFT starts from a learned potential's guess (PET-MAD or PET-OMat) where that lies near the starting structure, and from the starting structure too where the guess goes far. A few collinear magnetic orders are tried wherever a moment survives, and the relaxation keeps the starting symmetry unless such an order lowers it. All this is at 0 K, for perfectly ordered crystals, without zero-point energy, spin–orbit coupling or a Hubbard U."}, "caution": "Some of these results are doubtful; see the notes after them.", "values": {"volume_Å3_per_atom": 26.03, "density_g_per_cm3": 6.26, "formation_energy_eV_per_atom": -0.494, "band_gap_eV": 0.09, "least_direct_gap_eV": 0.25, "magnetic_order": "antiferromagnetic", "net_spin_moment_μB_per_formula_unit": 0.0, "largest_atomic_spin_moment_μB": 3.62}, "structure": {"cell": {"a": 4.32, "c": 13.944}, "sites": [["Ba", "2a", 0, 0, 0], ["Mn", "4d", 0, 0.5, 0.25], ["Sb", "4e", 0, 0, 0.3644]], "relaxed_in": "PBE+D3", "starting_structure": "a calculated one from the Materials Project", "before_relaxation": {"space_group": "I4/mmm", "cell": {"a": 4.53, "c": 12.944}, "sites": [["Ba", "2a", 0, 0, 0], ["Mn", "4d", 0, 0.5, 0.25], ["Sb", "4e", 0, 0, 0.3638]]}}, "notes_on_the_results": {"notes": ["Relaxed BaMn₂Sb₂: space group I4/mmm, 5 atoms in the primitive cell, 26.03 Å³ per atom, 6.26 g/cm³", "Neighbours: Ba has 8 Sb at 3.59 Å. Mn has 4 Sb at 2.68 Å and 4 Mn at 3.05 Å. Sb has 4 Mn at 2.68 Å and 4 Ba at 3.59 Å. The shortest Sb–Sb distance is 3.78 Å.", "Formation energy: −0.494 eV per atom, from bcc Ba (space group Im-3m), antiferromagnetic γ-Mn (space group I4/mmm, not its usual form) and rhombohedral Sb (space group R-3m).", "D3's coefficients for Mn aren't steady in this crystal. As its lengths go from 85% to 102%, their change moves D3's energy by 144 meV per atom, by the program s-dftd3. In our tests of HSE06+D3, crystals in which it moved by over 8 meV per atom typically came out 2% larger in volume than in r²SCAN+rVV10, and others 3% smaller. So this cell and its energy may be false.", "Magnetism: antiferromagnetic, with no net moment. Spins are opposed in all of the Mn–Mn pairs at 3.05 Å and in none at 4.32 Å. The spins form alternating (101) layers, 2.1 Å apart. The moments within atomic spheres, whose radii are about 0.4 of each atom's shortest bond and so grow with it, are Mn ±3.62 μB.", "This is the lowest state found from 18 collinear starts. On one structure close to the final one, rougher runs with fewer k-points give the states these energies in meV per Mn, by the share of Mn–Mn pairs that are opposed: this order (all at 3.05 Å and all at 6.97 Å), −307; all at 3.05 Å and none at 6.97 Å, −283; half at 3.05 Å and none at 6.97 Å, −186; half at 3.05 Å and half at 6.97 Å, −154; parallel, 0. With each relaxed and with the full k-points, this state lies 287 meV per Mn below parallel spins. The list leaves out further states, from −4.2 up.", "Band gap (PBE+D3): 0.09 eV, indirect, from Γ to a point near k = (0, 0, 0.56). At their nearest, the two edges' k-points lie 0.25 Å⁻¹ apart. The least direct gap is 0.25 eV, at a point near k = (0, 0, 0.16). Here k is in the reciprocal axes of the conventional cell."], "on_the_method": {"caveats": ["D3's coefficients for Mn aren't steady in this crystal. As its lengths go from 85% to 102%, their change moves D3's energy by 144 meV per atom, by the program s-dftd3. In our tests of HSE06+D3, crystals in which it moved by over 8 meV per atom typically came out 2% larger in volume than in r²SCAN+rVV10, and others 3% smaller. So this cell and its energy may be false.", "D3's coefficients change steeply with this crystal's size, which may have given it a false cell, energy, modulus or magnetic order."]}}, "run_times": {"this_calculation": ["PBE+D3 single point, 26 runs (spin-polarised): from 4 s (5 atoms, 75 k-points) to 34 s (5 atoms, 800 k-points) on 4 vCPUs, summing to 4.0 min.", "PBE+D3 relaxation, 4 runs (5 atoms, spin-polarised): from 13 s (288 k-points, 2 steps) to 20 s (256 k-points, 6 steps) on 4 vCPUs (AMD EPYC), summing to 68 s.", "PBE+D3 relaxation (10 atoms, 144 k-points, spin-polarised, 6 steps): 7 s on 16 vCPUs (AMD EPYC).", "PBE+D3 single point with band energies, 5 runs (5 atoms, 800 k-points, spin-polarised): from 16 s (bands at 6 k-points) to 73 s (bands at 173 k-points) on 4 vCPUs (Intel Xeon), summing to 2.8 min.", "s-dftd3, D3 dispersion energies at several volumes (5 atoms): 1 s on 4 vCPUs (AMD EPYC).", "Together these used 33 vCPU-minutes."]}}